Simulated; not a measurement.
{"series": "Core levels after adsorption of ammonia and the primary amines, RNH2, on amorphous SiO₂ with 4.1 OH per nm²", "what_changes": "the group R", "about": "These values are gathered from the members' own records, and the series may have further members that aren't given here. A pair of members is compared in the methods that have both. The methods disagree on it if two put it in opposite orders, each by more than any stated margin, and it's otherwise too close to tell if one is within that margin. Signs are counted likewise. A percentage is null where the mean size is within the margin. Agreement between methods doesn't show that they're right.", "quantities": [{"quantity": "N 1s binding energy from the clean face's vacuum level, in eV", "methods_and_checks": ["Plane-wave PAW DFT in VASP 6.6.1, as the difference of total energies with and without a core hole, corrected on a surface for the hole's periodic images. Each functional takes the same structure, which r²SCAN+rVV10 in our DFT code relaxed, mostly from a learned potential's proposal. Each element's binding energies are tied to one measured line, so the functionals' agreement on their size shows little, and it's their changes between members that test them. The runs have a frozen core, and on our test molecules r²SCAN's 2p shifts of Al, Si, P and S were on average 6 to 7% larger than all-electron PySCF's, by up to 0.6 eV, and some metals' were off by as large a share or more. A small shift whose initial- and final-state parts nearly cancel can be off by a larger one. A member with unlike atoms of an element gives the sort that its note names. Unless the quantity names an element, that atom can be of another element from one member to the next, as the one that binds comes first. Outside metals each face has its own zero, its vacuum level, so a change of binding energy between faces includes that of their potentials, and spectra wouldn't show it as it stands. Members can differ in their site and coverage, and their own records have the known errors."], "members": [{"member": "NH3", "note": "1s of N in NH3 (which has no bond to the surface), bonded to 3 H; its sort is unchecked against measurements", "r²SCAN": 405.66, "HSE06": 405.67, "PBEsol": 405.59}, {"member": "MeNH2", "note": "1s of N in MeNH2 (which has no bond to the surface), bonded to 2 H and C; its sort is unchecked against measurements", "r²SCAN": 405.46, "HSE06": 405.47, "PBEsol": 405.45}, {"member": "BuNH2", "note": "1s of N in BuNH2 (which has no bond to the surface), bonded to 2 H and C; its sort is unchecked against measurements", "r²SCAN": 405.15, "HSE06": 405.16, "PBEsol": 405.14}, {"member": "tBuNH2", "note": "1s of N in tBuNH2 (which has no bond to the surface), bonded to 2 H and C; its sort is unchecked against measurements", "r²SCAN": 404.8, "HSE06": 404.84, "PBEsol": 404.79}, {"member": "aniline", "note": "1s of N in aniline (which has no bond to the surface), bonded to 2 H and C; its sort is unchecked against measurements", "r²SCAN": 405.3, "HSE06": 405.3, "PBEsol": 405.28}], "agreement": {"margin": 0.1, "all methods": {"on_each_member's_sign": {"agree": 5, "disagree": 0}, "on_each_pair's_order": {"agree": 10, "disagree": 0}}, "HSE06 against r²SCAN": {"on_each_member's_sign": {"agree": 5, "disagree": 0}, "on_each_pair's_order": {"agree": 10, "disagree": 0}, "mean_difference": 0.014, "mean_absolute_difference_as_percent_of_the_mean_size": 0.0, "mean_absolute_difference_in_changes_between_members_as_percent_of_their_mean_size": 3.9}, "PBEsol against r²SCAN": {"on_each_member's_sign": {"agree": 5, "disagree": 0}, "on_each_pair's_order": {"agree": 10, "disagree": 0}, "mean_difference": -0.024, "mean_absolute_difference_as_percent_of_the_mean_size": 0.0, "mean_absolute_difference_in_changes_between_members_as_percent_of_their_mean_size": 6.4}}}, {"quantity": "shift of the named atom's line from the free molecule's, in eV", "methods_and_checks": ["Plane-wave PAW DFT in VASP 6.6.1, as the difference of total energies with and without a core hole, corrected on a surface for the hole's periodic images. Each functional takes the same structure, which r²SCAN+rVV10 in our DFT code relaxed, mostly from a learned potential's proposal. Each element's binding energies are tied to one measured line, so the functionals' agreement on their size shows little, and it's their changes between members that test them. The runs have a frozen core, and on our test molecules r²SCAN's 2p shifts of Al, Si, P and S were on average 6 to 7% larger than all-electron PySCF's, by up to 0.6 eV, and some metals' were off by as large a share or more. A small shift whose initial- and final-state parts nearly cancel can be off by a larger one. A member with unlike atoms of an element gives the sort that its note names. Unless the quantity names an element, that atom can be of another element from one member to the next, as the one that binds comes first. Outside metals each face has its own zero, its vacuum level, so a change of binding energy between faces includes that of their potentials, and spectra wouldn't show it as it stands. Members can differ in their site and coverage, and their own records have the known errors."], "members": [{"member": "NH3", "note": "1s of N in NH3 (which has no bond to the surface), bonded to 3 H; counted from free NH3's N bonded to 3 H; its sort is unchecked against measurements", "r²SCAN": 0.14, "HSE06": 0.15, "PBEsol": 0.07}, {"member": "MeNH2", "note": "1s of N in MeNH2 (which has no bond to the surface), bonded to 2 H and C; counted from free MeNH2's N bonded to 2 H and C; its sort is unchecked against measurements", "r²SCAN": 0.36, "HSE06": 0.36, "PBEsol": 0.3}, {"member": "BuNH2", "note": "1s of N in BuNH2 (which has no bond to the surface), bonded to 2 H and C; counted from free BuNH2's N bonded to 2 H and C; its sort is unchecked against measurements", "r²SCAN": 0.4, "HSE06": 0.37, "PBEsol": 0.34}, {"member": "tBuNH2", "note": "1s of N in tBuNH2 (which has no bond to the surface), bonded to 2 H and C; counted from free tBuNH2's N bonded to 2 H and C; its sort is unchecked against measurements", "r²SCAN": 0.28, "HSE06": 0.3, "PBEsol": 0.22}, {"member": "aniline", "note": "1s of N in aniline (which has no bond to the surface), bonded to 2 H and C; counted from free aniline's N bonded to 2 H and C; its sort is unchecked against measurements", "r²SCAN": 0.02, "HSE06": 0.02, "PBEsol": -0.03}], "agreement": {"margin": 0.1, "all methods": {"on_each_member's_sign": {"agree": 3, "disagree": 0, "too_close_to_tell": 2}, "on_each_pair's_order": {"agree": 6, "disagree": 0, "too_close_to_tell": 4}}, "HSE06 against r²SCAN": {"on_each_member's_sign": {"agree": 4, "disagree": 0, "too_close_to_tell": 1}, "on_each_pair's_order": {"agree": 7, "disagree": 0, "too_close_to_tell": 3}, "mean_difference": 0.0, "mean_absolute_difference_as_percent_of_the_mean_size": 5.0, "mean_absolute_difference_in_changes_between_members_as_percent_of_their_mean_size": 11.2}, "PBEsol against r²SCAN": {"on_each_member's_sign": {"agree": 3, "disagree": 0, "too_close_to_tell": 2}, "on_each_pair's_order": {"agree": 7, "disagree": 0, "too_close_to_tell": 3}, "mean_difference": -0.06, "mean_absolute_difference_as_percent_of_the_mean_size": 25.0, "mean_absolute_difference_in_changes_between_members_as_percent_of_their_mean_size": 4.1}}}, {"quantity": "C 1s binding energy from the clean face's vacuum level, in eV", "methods_and_checks": ["Plane-wave PAW DFT in VASP 6.6.1, as the difference of total energies with and without a core hole, corrected on a surface for the hole's periodic images. Each functional takes the same structure, which r²SCAN+rVV10 in our DFT code relaxed, mostly from a learned potential's proposal. Each element's binding energies are tied to one measured line, so the functionals' agreement on their size shows little, and it's their changes between members that test them. The runs have a frozen core, and on our test molecules r²SCAN's 2p shifts of Al, Si, P and S were on average 6 to 7% larger than all-electron PySCF's, by up to 0.6 eV, and some metals' were off by as large a share or more. A small shift whose initial- and final-state parts nearly cancel can be off by a larger one. A member with unlike atoms of an element gives the sort that its note names. Unless the quantity names an element, that atom can be of another element from one member to the next, as the one that binds comes first. Outside metals each face has its own zero, its vacuum level, so a change of binding energy between faces includes that of their potentials, and spectra wouldn't show it as it stands. Members can differ in their site and coverage, and their own records have the known errors."], "members": [{"member": "MeNH2", "note": "1s of C in MeNH2 (which has no bond to the surface), bonded to 3 H and N; its sort is unchecked against measurements", "r²SCAN": 291.74, "HSE06": 291.76, "PBEsol": 291.69}, {"member": "BuNH2", "note": "1s of C in BuNH2 (which has no bond to the surface), bonded to 2 H, N and C; its sort is unchecked against measurements", "r²SCAN": 291.36, "HSE06": 291.4, "PBEsol": 291.34}, {"member": "tBuNH2", "note": "1s of C in tBuNH2 (which has no bond to the surface), bonded to N and 3 C; its sort is unchecked against measurements", "r²SCAN": 291.45, "HSE06": 291.52, "PBEsol": 291.52}, {"member": "aniline", "note": "1s of C in aniline (which has no bond to the surface), bonded to 2 C and N; its sort is unchecked against measurements", "r²SCAN": 291.22, "HSE06": 291.27, "PBEsol": 291.24}], "agreement": {"margin": 0.1, "all methods": {"on_each_member's_sign": {"agree": 4, "disagree": 0}, "on_each_pair's_order": {"agree": 4, "disagree": 0, "too_close_to_tell": 2}}, "HSE06 against r²SCAN": {"on_each_member's_sign": {"agree": 4, "disagree": 0}, "on_each_pair's_order": {"agree": 5, "disagree": 0, "too_close_to_tell": 1}, "mean_difference": 0.045, "mean_absolute_difference_as_percent_of_the_mean_size": 0.0, "mean_absolute_difference_in_changes_between_members_as_percent_of_their_mean_size": 9.7}, "PBEsol against r²SCAN": {"on_each_member's_sign": {"agree": 4, "disagree": 0}, "on_each_pair's_order": {"agree": 4, "disagree": 0, "too_close_to_tell": 2}, "mean_difference": 0.005, "mean_absolute_difference_as_percent_of_the_mean_size": 0.0, "mean_absolute_difference_in_changes_between_members_as_percent_of_their_mean_size": 24.2}}}]}